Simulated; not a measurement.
{"film": "amorphous In–Ga–Zn oxide (In:Ga:Zn = 5:1:6)", "defect": "two H in an oxygen vacancy", "method": "Plane-wave PAW DFT in VASP 6.6.1, with the potentials In_d, Ga_d_GW, Zn, O and H, at 450 eV, in a periodic amorphous cell of about 72 metal atoms, made self-consistent at the one k-point (¼, ¼, ¼). Each run begins with a rough one in PBEsol, which in a charged cell gives a BRMIX warning, as it starts from neutral atoms. Every run is a single point at a structure that r²SCAN relaxed in our DFT code, in a cell that a learned potential had quenched. A defect's structure is a minimum from a search about one site. It needn't be the lowest there, nor its charge the stable one. The cell has one defect for about 100 O, and a uniform background cancels any charge. Its O are matched to the perfect film's by the least movement, which also names any vacant site, and a distance from the defect is from the nearest of that site and its H. r²SCAN and LAK are meta-GGAs, and HSE06 is a screened hybrid. A quadrupole coupling, as NMR sees it, is C_Q = eQV_zz/h, where V_zz is the largest principal value in size of the electric field gradient at the nucleus, with the atoms at rest and no spin. η is that tensor's asymmetry, from 0 to 1, and near 1 the sign of C_Q means little. Q is 2.85783 for ²H, −25.58 for ¹⁷O, 772 for ¹¹⁵In, 107 for ⁷¹Ga and 122 for ⁶⁷Zn, in mb (Pyykkö, Mol. Phys. 116, 1328, 2018), the last good to 8%. The cores are frozen, so their polarisation is left out. The atoms described are any H, any hydroxyl's O, the nearest metal to any H on metal and, where electrons are trapped, the nearby metal or pair of metals whose spheres gain most s electrons in r²SCAN. Beside an H, those must also match the metals that hold the electrons in our DFT code. If that leaves no O or no metal, the most changed one is added, which is that within 4 Å whose 1s level the defect moves most, up or down. In, Ga and Zn count as bonded to O within 2.65, 2.35 and 2.5 Å, and to H within 2.45, 2.2 and 2.25, and H to O within 1.3.", "film's_making": "The film is modelled by 7 cubic, periodic and stoichiometric cells of 162 atoms, with no surface and no hydrogen of their own. A learned potential cooled each from a melt, at 10 K/ps from 1,900 to 700 K, at no pressure. 1 more of this film's cells was dropped for beginning to crystallise. r²SCAN relaxed the cells to zero pressure, though a cube keeps a shear stress of about 1 GPa, and aged them: it put a vacancy (neutral, and +2) or a proton at each O, or a hydride beside each metal atom, relaxed, undid that and relaxed again, and kept any form that was over 0.04 eV lower with no O–O or metal–metal bond. A wider search can still find lower ones. A sputtered or ALD film isn't made so, and its structure may differ.", "known_errors": "Against PySCF's r²SCAN with all electrons in 11 small molecules, the gradients at In, Ga and Zn were on average 10 to 12% too small with the usual potentials, and 2 to 4% with semicore ones, which free the next s and p shells. With either they were about 4% too small at O, and 3% too large at H. In four cells of amorphous InGaZnO₄, semicore potentials raised In's by 10%, Ga's by 9% and Zn's by 4%. No value here is corrected for that. In five defects' cells with the usual potentials, a cutoff of 600 eV or four k-points moved an element's in r²SCAN by under 1% on average. No larger cell was tried, and no second code has repeated a film.", "lab_check": "Against seven measured couplings of Zn, Ga and O in crystalline oxides and hydroxides, r²SCAN's median miss was 20%, which misses our bar of 15%, LAK's 20% and HSE06's 18%. r²SCAN's were 20 to 26% too small at three Ga, 43% at the one Zn, and up to 17% too large at three O. With semicore potentials, which we tried afterwards, its median miss was 18%. We found none at In or H, or in a film.", "series": "Quadrupole couplings: pairs of H in oxygen vacancies in amorphous In–Ga–Zn oxide (In:Ga:Zn = 5:1:6)", "cell": {"name": "cell 7, site 121", "atoms_with_no_defect": "In30 Ga6 Zn36 O90", "side_Å": 12.73, "film's_density_g/cm³": 6.14}, "charge": "0", "hydrogen_is": "one H on metal and a hydroxyl", "metals_about_the_vacant_site_in_the_perfect_film": "In2Ga", "atoms_within_4_Å_of_the_defect_or_described_below,_by_their_numbers_in_this_cell,_xyz_in_Å": "the vacant site: -0.43 0.05 0.09; H 161: 0.00 0.00 0.00; H 162: -2.60 1.26 0.66; O 75: -3.19 1.96 1.02; Ga 32: 0.87 0.28 -1.25; In 1: -2.54 -0.83 -0.39; In 9: 0.11 1.09 2.28; Zn 56: -3.75 3.09 -0.57; O 83: 1.62 -0.29 2.00; In 5: -5.04 0.93 1.86; O 135: 2.68 0.08 -0.67; O 120: -0.43 2.82 1.41; Zn 63: 2.34 -1.46 0.64; O 119: 0.58 1.95 -2.00; In 29: -2.18 3.74 2.03; O 113: -1.32 -2.21 -1.56; O 82: 0.83 -0.67 -2.85; O 117: -3.86 0.13 3.33; O 156: -2.64 -1.88 1.49; O 136: 1.80 -2.72 -0.85; O 134: -5.76 -0.06 0.20; O 121: -3.44 4.63 0.55; Zn 64: -2.22 -1.10 3.18; Zn 43: 3.16 1.60 0.38; O 79: -0.55 -0.35 3.67; O 84: -5.36 2.49 -1.36; O 153: -5.56 2.96 1.98; O 142: -3.05 3.32 -2.37; In 17: -0.10 -3.77 -0.97; O 94: -3.04 3.47 3.87; O 95: -3.17 0.38 -3.15; Zn 68: -0.93 -1.81 -3.42", "about_this_form": ["In r²SCAN this form's highest filled level lies over the conduction edge or within 0.3 eV of it, so in a larger cell the band may take its electrons."], "nuclei": [{"nucleus": "²H of atom 161", "is": "an H on metal", "neighbours_(and_how_many_O_each_metal_has)": "Ga at 1.55 Å (3 O); nearest O at 2.59 and 2.76 Å", "C_Q_MHz": {"r²SCAN": 0.079, "LAK": 0.082, "HSE06": 0.079}, "η": {"r²SCAN": 0.1, "LAK": 0.1, "HSE06": 0.1}}, {"nucleus": "²H of atom 162", "is": "a hydroxyl's H", "neighbours_(and_how_many_O_each_metal_has)": "nearest O at 0.986 and 2.78 Å; its O has Zn at 2.03 Å (4 O), In at 2.28 Å (5 O), In at 2.28 Å (5 O)", "C_Q_MHz": {"r²SCAN": 0.244, "LAK": 0.242, "HSE06": 0.244}, "η": {"r²SCAN": 0.02, "LAK": 0.02, "HSE06": 0.02}}, {"nucleus": "¹⁷O of atom 75", "is": "a hydroxyl's O", "neighbours_(and_how_many_O_each_metal_has)": "Zn at 2.03 Å (4 O), In at 2.28 Å (5 O), In at 2.28 Å (5 O); H at 0.986 Å", "from_the_defect_Å": 0.99, "in_the_perfect_film": "Zn at 1.94 Å (4 O), In at 2.11 Å (5 O), In at 2.15 Å (5 O)", "moved_from_there_Å": 1.04, "in_the_perfect_film_in_r²SCAN": {"C_Q_MHz": 4.56, "η": 0.48}, "C_Q_MHz": {"r²SCAN": -5.06, "LAK": -5.23, "HSE06": -4.91}, "η": {"r²SCAN": 0.15, "LAK": 0.12, "HSE06": 0.2}}, {"nucleus": "⁷¹Ga of atom 32", "is": "the nearest metal to an H on metal", "neighbours": "O at 1.85, 1.86 and 1.91 Å; H at 1.55 Å; nearest metal Zn at 2.96 Å", "from_the_defect_Å": 1.55, "in_the_perfect_film": "O at 1.82, 1.86, 1.87 and 1.91 Å; nearest metal In at 3.00 Å", "moved_from_there_Å": 0.11, "in_the_perfect_film_in_r²SCAN": {"C_Q_MHz": -16.3, "η": 0.44}, "C_Q_MHz": {"r²SCAN": -26.0, "LAK": -26.0, "HSE06": -26.8}, "η": {"r²SCAN": 0.35, "LAK": 0.35, "HSE06": 0.35}}, {"nucleus": "¹¹⁵In of atom 1", "is": "a metal with a share of the trapped electrons", "neighbours": "O at 2.16, 2.18 and 2.21 Å; nearest metal Zn at 3.06 Å", "from_the_defect_Å": 2.33, "in_the_perfect_film": "O at 2.10, 2.11, 2.16, 2.16 and 2.23 Å; nearest metal Zn at 3.22 Å", "moved_from_there_Å": 0.19, "s_electrons_gained_in_r²SCAN": 0.29, "in_the_perfect_film_in_r²SCAN": {"C_Q_MHz": 169, "η": 0.79}, "C_Q_MHz": {"r²SCAN": -250, "LAK": -264, "HSE06": -271}, "η": {"r²SCAN": 0.54, "LAK": 0.5, "HSE06": 0.52}}], "other_atoms_within_4_Å": {"columns": "the atom (and its neighbours), its distance from the defect in Å, C_Q in MHz in the perfect film in r²SCAN, the same here in r²SCAN, LAK and HSE06, and η here in r²SCAN", "rows": ["In 9 (4 O, was 5 O) 2.48 -274 -361 -358 -386 0.67", "Zn 56 (4 O) 2.49 20.5 25.1 25.4 25.4 0.76", "O 83 (InZn2, was InZn3) 2.59 3.13 -3.95 -3.72 -4.17 0.96", "In 5 (5 O) 2.74 -174 185 185 196 0.74", "O 135 (GaZn3) 2.76 2.57 2.35 2.28 2.40 0.30", "O 120 (In2Zn) 2.78 6.32 6.35 5.89 6.63 0.58", "Zn 63 (4 O) 2.83 29.4 26.8 27.4 27.4 0.06", "O 119 (In3Ga) 2.86 -3.72 -3.60 -3.38 -3.78 0.70", "In 29 (5 O, was 4 O) 2.86 270 157 155 164 0.67", "O 113 (In3Zn) 2.93 3.93 3.78 3.58 3.84 0.57", "O 82 (In2GaZn) 3.04 2.85 2.55 2.38 2.76 0.53", "O 117 (InZn3) 3.16 -2.98 -2.93 -2.73 -3.11 0.29", "O 156 (InGaZn) 3.25 4.19 3.90 3.50 4.09 0.59", "O 136 (In2Zn2) 3.37 4.82 4.57 4.38 4.74 0.67", "O 134 (In2Ga) 3.46 5.79 5.74 5.33 6.07 0.07", "O 121 (In2Zn2) 3.47 2.15 1.49 1.39 1.62 0.84", "Zn 64 (4 O) 3.48 20.6 22.0 22.3 22.5 0.76", "Zn 43 (4 O) 3.57 -19.6 -19.0 -19.3 -20.0 0.13", "O 79 (InZn3) 3.60 3.18 3.56 3.37 3.69 0.61", "O 84 (GaZn2) 3.64 2.56 2.67 2.43 2.82 0.70", "O 153 (In2Zn2) 3.66 -2.06 -2.40 -2.27 -2.48 0.60", "O 142 (In2Zn2) 3.69 -2.98 -2.46 -2.45 -2.56 0.42", "In 17 (5 O) 3.90 -395 -400 -398 -426 0.99", "O 94 (In2Zn) 3.92 -5.01 4.68 4.33 4.91 0.91", "O 95 (InZn2) 3.95 -3.35 -3.91 -3.72 -4.12 0.92", "Zn 68 (5 O) 3.98 -26.6 -28.0 -28.6 -29.2 0.63"]}, "run_times": ["r²SCAN ground state, with core levels and field gradients, in VASP, 2 runs (162 to 163 atoms): 479 to 623 s each on 16 vCPUs (Intel Xeon).", "LAK ground state, with core levels and field gradients, in VASP (163 atoms): 541 s on 16 vCPUs (AMD EPYC).", "HSE06 ground state, with core levels and field gradients, in VASP (163 atoms): 3,087 s on 16 vCPUs (Intel Xeon)."]}